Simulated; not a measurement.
{"material": "ZrO2 with La on 12.5% of the cation sites and compensating vacancies on 3.12% of the O sites, as a (001) film at 0% biaxial strain", "series": ["ZrO2 with 2n La on cation sites and n anion vacancies, in a cell of 32 formula units, as a (001) film at 0% strain: the number n changes", "Fluorite oxides with 4 La on cation sites and 2 anion vacancies, in a cell of 32 formula units, as a (001) film at 0% strain: the host changes", "ZrO2 with 4 X on cation sites and 2 anion vacancies, in a cell of 32 formula units, as a (001) film at 0% strain: the element X changes", "ZrO2 with 4 La on cation sites and 2 anion vacancies, in a cell of 32 formula units, as a (001) film: the strain changes"], "method": "Plane-wave PAW DFT in our DFT code, with static nuclei, in a neutral periodic cell of 32 formula units, Zr28La4O62. Structures were searched with the learned potential PET-MAD, which also proposed the steps, and relaxed on r²SCAN+rVV10's forces at the k-point (¼, ¼, ¼). Values in r²SCAN, PBEsol and LDA are each relaxed again in that functional, on its own lattice, and HSE06's are single points on the r²SCAN+rVV10 structures. Energies, gaps and charges are taken on four k-points that include Γ, after a search for lower electronic states, which also tries spin in the main method, and in the others if the gap is narrow. A gap is between the last filled and the first empty level there, a defect's included. The smooth cutoff is centred at 570 eV, or 510 eV in HSE06. The film is a bulk cell with no surfaces, whose plane is held at this strain from the same composition's stress-free polar phase (positive is tensile). It can stretch and shear out of that plane. The polar phase's long axis is a, its polar and spacer layers alternate along b, and its polar axis is c. Space groups are those of the pure oxides. Each phase was tested for a plateau by relaxing its atoms further, towards 0.001 eV/Å, and then its cell if they moved, and any fall of over 0.5 meV per formula unit was kept. The cations are in one fixed quasi-random arrangement. Coordinations are Hoppe's effective ones, with their weighted bond lengths. PET-MAD tried each compensating vacancy or guest anion on each site in turn, separately in each stress-free phase. With several such vacancies that reaches only a few of their arrangements, so a phase's lowest one may lie several to tens of meV per formula unit under the one that is given. The search for the tetragonal phase leans against forms in which Hf and Zr lose their eighth bond, and of two searches for a sevenfold phase, one that keeps it whole is preferred to one that half collapses. Each rival phase is clamped to the same plane, in the lowest of the orientations that fit it best. The polar phase has the film's named orientation, and is listed again in its own lowest one, which is the fair match for its rivals. Lattices are in the first one's axes. The orientations that are tried follow the pure phase's shape and symmetry, so with dopants or vacancies an untried one can lie lower. The other methods keep the main one's orientations, which needn't be their lowest, as the functionals differ in how far they favour a denser one. A phase that wasn't found may last in an orientation that fits less well. Two cells' levels are lined up by the mean electrostatic potential at their O atoms. There is no vibrational, surface or interface energy.", "known_errors": ["The checks against measurements give mean differences, for r²SCAN+rVV10 unless another method is named. Our marks were set beforehand. A value's is in brackets, and changes between compositions or stresses have to be within 50% of their size, with 80% going the right way.", "The polar phase's lattice constants, against measured ones of HfO2 with Ce, Y or Zr and of ZrO2: 0.6% off on 16 values (mark 1%). This met our marks.", "The HSE06 gap, against a film of Hf0.5Zr0.5O2: 6% too high on 1 value (mark 10%). This met our marks.", "The tetragonal phase's energy over the monoclinic's at 0 K, against the heats of that change in hot HfO2 and ZrO2: 28% too high on 2 values (mark 30%); the change is 98% off. This missed our marks.", "Whether the dopants with which one lab found a high remanent polarisation (Y, La, Sr, Ba, Nd, Sm and Er) favour polar over monoclinic HfO2, at 6.25%, more than those with a low one (Al, Ga, In, Mg, Co and Ni): 42 of 42 pairs go the right way. This met our marks. The order within either group wasn't tested.", "Which way HfO2's phases move with more Y, Sr, Ba, Mg or Ce, against experiment: 5 of 6 go the right way. This met our marks. The wrong one is Mg's.", "Other dopants weren't checked, nor the effects of vacancies or strain.", "VASP's r²SCAN+rVV10 differs by 6% on 23 energies (of 36 meV per formula unit on average).", "In undoped crystals, on 33 energies (of 47 meV per formula unit on average), the differences from the RPA are 6% for r²SCAN+rVV10, 33% for r²SCAN, 13% for PBEsol, 35% for LDA and 50% for HSE06.", "A doped cell's stress-free phases are searched twice, the second time harder. So a lower form may remain.", "Another quasi-random arrangement of the dopants changed 84 energies between phases by 24% on average, and 28 meV per formula unit at most."], "doubts": ["Some of these results are doubtful; see the notes after them."], "energy_over_the_polar_phase_meV_per_formula_unit": {"monoclinic (P2₁/c)": {"r²SCAN+rVV10": 11.8, "r²SCAN": -2.9, "PBEsol": -0.5, "HSE06": -13.8, "methods_agree_on_the_sign": "no among these, but the polar phase isn't kept in LDA"}, "antipolar orthorhombic (Pbca)": {"r²SCAN+rVV10": 0.9, "r²SCAN": 3.9, "PBEsol": 3.6, "HSE06": 6.8, "methods_agree_on_the_sign": "too close to tell among these, but the polar phase isn't kept in LDA"}, "tetragonal (P4₂/nmc)": {"r²SCAN+rVV10": -27.7, "r²SCAN": -25.5, "PBEsol": -26.6, "HSE06": -21.1, "methods_agree_on_the_sign": "yes among these, but the polar phase isn't kept in LDA"}, "best-oriented polar": {"r²SCAN+rVV10": 0.0, "r²SCAN": 0.0, "PBEsol": 0.0, "HSE06": 0.0, "methods_agree_on_the_sign": "too close to tell among these, but the polar phase isn't kept in LDA"}}, "lowest_of_these": {"r²SCAN+rVV10": "tetragonal", "r²SCAN": "tetragonal", "PBEsol": "tetragonal", "HSE06": "tetragonal"}, "changes": {"from": "ZrO2 with La on 12.5% of the cation sites and compensating vacancies on 3.12% of the O sites, stress-free", "the monoclinic (P2₁/c) phase's energy over that of the polar phase in the film's named orientation, in meV per formula unit": {"r²SCAN+rVV10": 4.8, "r²SCAN": 5.6, "PBEsol": 6.2, "HSE06": 6.2, "methods_agree_on_the_sign": "yes among these, but the polar phase isn't kept in LDA", "note": "In the other case a cell that this rests on has partly collapsed towards another phase or variant."}, "the antipolar orthorhombic (Pbca) phase's energy over that of the polar phase in the film's named orientation, in meV per formula unit": {"r²SCAN+rVV10": 0.3, "r²SCAN": 0.5, "PBEsol": 0.5, "HSE06": 0.3, "methods_agree_on_the_sign": "too close to tell among these, but the polar phase isn't kept in LDA", "note": "In the other case a cell that this rests on has partly collapsed towards another phase or variant. Its record lists a further doubt on this."}, "the tetragonal (P4₂/nmc) phase's energy over that of the polar phase in the film's named orientation, in meV per formula unit": {"r²SCAN+rVV10": 3.6, "r²SCAN": -0.2, "PBEsol": 4.2, "HSE06": 3.2, "methods_agree_on_the_sign": "too close to tell among these, but the polar phase isn't kept in LDA", "note": "In the other case a cell that this rests on has partly collapsed towards another phase or variant."}, "the polar phase's gap, in eV": {"r²SCAN+rVV10": -0.01, "r²SCAN": 0.0, "PBEsol": 0.01, "HSE06": 0.0, "methods_agree_on_the_sign": "too close to tell among these, but the polar phase isn't kept in LDA", "note": "In the other case a cell that this rests on has partly collapsed towards another phase or variant."}, "the polar phase's last filled and first empty levels, in eV": {"HSE06": [0.0, 0.0]}}, "phases": {"polar orthorhombic (Pca2₁)": {"search": "PET-MAD relaxed 17 starts, of which 17 kept this phase, and r²SCAN+rVV10 refined 1.", "r²SCAN+rVV10": {"a_b_c_A": [5.275, 5.14, 5.195], "angles_deg": [89.6, 89.9, 90.0], "volume_per_cation_site_A3": 35.21, "by_element": {"La": {"coordination": 7.4, "bond_A": 2.43, "bader_charge_e": 2.15}, "Zr": {"coordination": 6.5, "bond_A": 2.146, "bader_charge_e": 2.68}, "O": {"coordination": 3.3, "bond_A": 2.162, "bader_charge_e": -1.35}}, "mean_anion_shifts_from_fluorite_A": {"tetragonal_along_a": 0.26, "polar_along_c": 0.18, "antipolar_along_c": 0.169}, "mean_stress_in_the_plane_GPa": 0.0, "rms_shift_from_the_pure_phase_A": 0.31}, "r²SCAN": {"a_b_c_A": [5.296, 5.15, 5.208], "angles_deg": [89.6, 90.0, 90.0]}, "PBEsol": {"a_b_c_A": [5.257, 5.127, 5.181], "angles_deg": [89.5, 89.9, 90.0]}, "gap_eV": {"r²SCAN+rVV10": 4.04, "r²SCAN": 4.09, "PBEsol": 3.58, "HSE06": 5.16}, "lowest_sites_found": [{"what": "anion vacancy", "bonded_sites": ["Zr", "Zr", "Zr"], "nearest_dopant_A": 3.5, "nearest_vacancy_A": 4.8}, {"what": "anion vacancy", "bonded_sites": ["Zr", "Zr", "Zr"], "nearest_dopant_A": 3.7, "nearest_vacancy_A": 4.8}]}, "monoclinic (P2₁/c)": {"search": "PET-MAD relaxed 20 starts, of which 20 kept this phase, and r²SCAN+rVV10 refined 4.", "r²SCAN+rVV10": {"a_b_c_A": [5.275, 5.14, 5.374], "angles_deg": [97.8, 90.2, 90.0], "volume_per_cation_site_A3": 36.1, "by_element": {"La": {"coordination": 6.6, "bond_A": 2.395, "bader_charge_e": 2.15}, "Zr": {"coordination": 6.4, "bond_A": 2.134, "bader_charge_e": 2.67}, "O": {"coordination": 3.2, "bond_A": 2.147, "bader_charge_e": -1.34}}, "mean_stress_in_the_plane_GPa": -2.1}, "r²SCAN": {"a_b_c_A": [5.296, 5.15, 5.399], "angles_deg": [97.9, 90.2, 90.0]}, "PBEsol": {"a_b_c_A": [5.257, 5.127, 5.373], "angles_deg": [98.1, 90.1, 90.0]}, "LDA": {"a_b_c_A": [5.204, 5.094, 5.327], "angles_deg": [98.1, 90.1, 90.0]}, "gap_eV": {"r²SCAN+rVV10": 4.05, "r²SCAN": 4.08, "PBEsol": 3.58, "LDA": 3.55, "HSE06": 5.13}, "last_filled_and_first_empty_levels'_shifts_from_the_polar_phase_eV": {"HSE06": [-0.11, -0.14]}, "lowest_sites_found": [{"what": "anion vacancy", "bonded_sites": ["La", "Zr", "Zr"], "nearest_dopant_A": 2.1, "nearest_vacancy_A": 5.5}, {"what": "anion vacancy", "bonded_sites": ["Zr", "Zr", "Zr"], "nearest_dopant_A": 3.6, "nearest_vacancy_A": 5.5}]}, "antipolar orthorhombic (Pbca)": {"search": "PET-MAD relaxed 21 starts, of which 21 kept this phase, and r²SCAN+rVV10 refined 3.", "r²SCAN+rVV10": {"a_b_c_A": [5.275, 5.14, 5.183], "angles_deg": [90.3, 90.4, 90.0], "volume_per_cation_site_A3": 35.13, "by_element": {"La": {"coordination": 7.1, "bond_A": 2.428, "bader_charge_e": 2.15}, "Zr": {"coordination": 6.5, "bond_A": 2.148, "bader_charge_e": 2.68}, "O": {"coordination": 3.3, "bond_A": 2.163, "bader_charge_e": -1.35}}, "mean_stress_in_the_plane_GPa": 0.8}, "r²SCAN": {"a_b_c_A": [5.296, 5.15, 5.194], "angles_deg": [90.3, 90.5, 90.0]}, "PBEsol": {"a_b_c_A": [5.257, 5.127, 5.168], "angles_deg": [90.3, 90.4, 90.0]}, "gap_eV": {"r²SCAN+rVV10": 4.03, "r²SCAN": 4.04, "PBEsol": 3.57, "HSE06": 5.14}, "last_filled_and_first_empty_levels'_shifts_from_the_polar_phase_eV": {"HSE06": [-0.03, -0.05]}, "lowest_sites_found": [{"what": "anion vacancy", "bonded_sites": ["Zr", "Zr", "Zr"], "nearest_dopant_A": 4.3, "nearest_vacancy_A": 2.9}, {"what": "anion vacancy", "bonded_sites": ["Zr", "Zr", "Zr", "Zr"], "nearest_dopant_A": 4.5, "nearest_vacancy_A": 2.9}]}, "tetragonal (P4₂/nmc)": {"search": "PET-MAD relaxed 27 starts, of which 27 kept this phase, and r²SCAN+rVV10 refined 2.", "r²SCAN+rVV10": {"a_b_c_A": [5.275, 5.14, 5.147], "angles_deg": [89.8, 90.0, 90.0], "volume_per_cation_site_A3": 34.89, "by_element": {"La": {"coordination": 7.5, "bond_A": 2.438, "bader_charge_e": 2.15}, "Zr": {"coordination": 6.6, "bond_A": 2.155, "bader_charge_e": 2.69}, "O": {"coordination": 3.3, "bond_A": 2.172, "bader_charge_e": -1.35}}, "mean_stress_in_the_plane_GPa": 0.8, "rms_shift_from_the_pure_phase_A": 0.27, "share_of_Hf_and_Zr_with_eight_bonds_of_those_that_vacancies_allow": 0.76}, "r²SCAN": {"a_b_c_A": [5.296, 5.15, 5.176], "angles_deg": [88.9, 89.7, 90.0]}, "PBEsol": {"a_b_c_A": [5.257, 5.127, 5.134], "angles_deg": [89.9, 89.8, 90.0]}, "LDA": {"a_b_c_A": [5.204, 5.094, 5.089], "angles_deg": [89.9, 90.2, 90.0]}, "gap_eV": {"r²SCAN+rVV10": 4.33, "r²SCAN": 4.21, "PBEsol": 3.79, "LDA": 3.83, "HSE06": 5.47}, "last_filled_and_first_empty_levels'_shifts_from_the_polar_phase_eV": {"HSE06": [-0.17, 0.14]}, "lowest_sites_found": [{"what": "anion vacancy", "bonded_sites": ["Zr", "Zr", "Zr", "Zr"], "nearest_dopant_A": 4.1, "nearest_vacancy_A": 6.1}, {"what": "anion vacancy", "bonded_sites": ["Zr", "Zr", "Zr", "Zr"], "nearest_dopant_A": 4.1, "nearest_vacancy_A": 6.1}]}, "best-oriented polar": {"search": "PET-MAD relaxed 20 starts, of which 19 kept this phase, and r²SCAN+rVV10 refined 3.", "r²SCAN+rVV10": {"a_b_c_A": [5.275, 5.14, 5.195], "angles_deg": [89.6, 89.9, 90.0], "volume_per_cation_site_A3": 35.21, "by_element": {"La": {"coordination": 7.4, "bond_A": 2.43, "bader_charge_e": 2.15}, "Zr": {"coordination": 6.5, "bond_A": 2.146, "bader_charge_e": 2.68}, "O": {"coordination": 3.3, "bond_A": 2.162, "bader_charge_e": -1.35}}, "mean_stress_in_the_plane_GPa": 0.0}, "r²SCAN": {"a_b_c_A": [5.296, 5.15, 5.208], "angles_deg": [89.6, 90.0, 90.0]}, "PBEsol": {"a_b_c_A": [5.257, 5.127, 5.181], "angles_deg": [89.5, 89.9, 90.0]}, "gap_eV": {"r²SCAN+rVV10": 4.04, "r²SCAN": 4.09, "PBEsol": 3.58, "HSE06": 5.16}, "last_filled_and_first_empty_levels'_shifts_from_the_polar_phase_eV": {"HSE06": [0.0, 0.0]}}, "non-polar orthorhombic (Pbcn)": {"not_found": "It wasn't found without stress, so it wasn't tried as a film."}}, "r²SCAN+rVV10_structure_of_the_polar_phase": {"cell_A": [[10.549, 0.0, 0.0], [0.0, 10.28, 0.0], [0.013, 0.071, 10.39]], "fractional_positions": {"La": "0.0006 0.9913 0.0004; 0.2475 0.5078 0.2649; 0.4972 0.5005 0.5085; 0.4998 0.7587 0.7510", "Zr": "0.0168 0.0084 0.4884; 0.9867 0.2424 0.2468; 0.9871 0.2416 0.7526; 0.0152 0.5039 0.0067; 0.0058 0.5056 0.5131; 0.9824 0.7371 0.2546; 0.0050 0.7371 0.7581; 0.2360 0.0060 0.2461; 0.2342 0.0073 0.7430; 0.2628 0.2377 0.9938; 0.2649 0.2382 0.4977; 0.2378 0.5038 0.7536; 0.2679 0.7353 0.0026; 0.2407 0.7526 0.5195; 0.5093 0.0102 0.9921; 0.5288 0.0254 0.5033; 0.4801 0.2371 0.2365; 0.4877 0.2461 0.7505; 0.5138 0.5011 0.9995; 0.4997 0.7510 0.2393; 0.7326 0.0097 0.2396; 0.7429 0.0151 0.7598; 0.7644 0.2515 0.0058; 0.7727 0.2450 0.4931; 0.7356 0.5060 0.2494; 0.7447 0.5076 0.7526; 0.7565 0.7375 0.9925; 0.7425 0.7416 0.4846", "O": "0.1367 0.1423 0.1243; 0.1207 0.1494 0.3724; 0.1368 0.1332 0.6195; 0.1198 0.1400 0.8625; 0.0680 0.4022 0.1716; 0.1750 0.4103 0.4591; 0.0685 0.4062 0.6883; 0.1812 0.4014 0.9278; 0.1267 0.6564 0.1256; 0.0978 0.6491 0.3929; 0.1300 0.6320 0.6348; 0.1166 0.6300 0.8813; 0.0719 0.9025 0.1971; 0.1797 0.9122 0.4176; 0.0827 0.8835 0.6404; 0.1618 0.8721 0.8801; 0.3842 0.1016 0.1179; 0.3775 0.0842 0.3721; 0.3951 0.1260 0.6172; 0.3618 0.1066 0.8643; 0.3315 0.3351 0.1509; 0.4052 0.3334 0.3919; 0.3305 0.3528 0.6634; 0.4331 0.3388 0.9188; 0.4005 0.6188 0.1247; 0.3698 0.6886 0.3867; 0.3596 0.6222 0.6372; 0.3638 0.6004 0.8881; 0.3266 0.8487 0.1732; 0.3506 0.8867 0.6245; 0.4042 0.8599 0.9276; 0.6320 0.1412 0.1206; 0.6230 0.1392 0.3719; 0.6376 0.1475 0.6224; 0.6144 0.1355 0.8689; 0.5723 0.4034 0.1702; 0.6835 0.3930 0.4124; 0.5833 0.4045 0.6966; 0.6844 0.4063 0.9277; 0.6401 0.6429 0.1238; 0.6176 0.6398 0.3650; 0.6514 0.6326 0.6226; 0.6242 0.6294 0.8824; 0.5822 0.9025 0.1431; 0.6227 0.8839 0.3798; 0.6536 0.8960 0.6211; 0.6534 0.8927 0.8968; 0.8740 0.1182 0.1339; 0.8662 0.1062 0.3751; 0.8911 0.0974 0.6296; 0.8556 0.1298 0.8746; 0.8245 0.3505 0.1698; 0.9356 0.3428 0.4195; 0.8311 0.3551 0.6576; 0.9302 0.3501 0.9196; 0.8827 0.6109 0.1287; 0.8574 0.6054 0.3796; 0.8868 0.6383 0.6303; 0.8727 0.6148 0.8827; 0.8303 0.8576 0.1397; 0.8989 0.8546 0.4194; 0.8797 0.8686 0.8340"}}, "notes_on_the_results": {"doubts": ["The cell that is listed as the polar phase is strongly distorted, and lies 39% of the way to the tetragonal phase. The other energies count from it.", "In LDA, the polar phase relaxed to a structure nearer to the tetragonal phase. It ended 0.33 Å rms from the pure tetragonal phase, with 2 atoms over 0.7 Å from its sites, and 17% of the way to the antipolar phase.", "In LDA, the antipolar phase distorted past our own limits for counting it as that phase. It ended 0.37 Å rms from the pure antipolar phase, with 6 atoms over 0.7 Å from its sites, and 35% of the way to the cubic phase.", "Of the Hf and Zr that could have eight bonds in the tetragonal cell, fewer keep them in r²SCAN (24%) than in r²SCAN+rVV10 (76%). So that cell has distorted there, and part of the difference between the functionals is one of structure.", "The cell that is listed as the best-oriented polar phase is strongly distorted, and lies 39% of the way to the tetragonal phase.", "In LDA, the best-oriented polar phase relaxed to a structure nearer to the tetragonal phase. It ended 0.33 Å rms from the pure tetragonal phase, with 2 atoms over 0.7 Å from its sites, and 17% of the way to the antipolar phase."]}, "run_times": ["one phase's search with PET-MAD, and its r²SCAN+rVV10 relaxations in our DFT code, 5 runs (94 atoms): 1,228 to 3,048 s each on 4 vCPUs (AMD EPYC).", "one phase's search with PET-MAD, and its r²SCAN+rVV10 relaxations in our DFT code, 5 runs (94 atoms): 2,036 to 3,529 s each on 8 vCPUs (AMD EPYC).", "tighter r²SCAN+rVV10 relaxations of the phases in our DFT code, 6 runs (94 atoms): 62 to 104 s each on 8 vCPUs (AMD EPYC, AMD EPYC 9755, Intel Xeon Platinum 8488C).", "one phase's r²SCAN+rVV10 relaxations in our DFT code as a clamped film, with starts and steps from PET-MAD, 5 runs (94 atoms): 111 to 445 s each on 8 vCPUs (AMD EPYC, AMD EPYC 9755).", "r²SCAN+rVV10 single points in our DFT code, with a search for lower electronic states and Bader charges (94 atoms): 1,030 s on 8 vCPUs (AMD EPYC 9755).", "the phases, bands and saddle relaxed again in r²SCAN, in our DFT code, with steps from PET-MAD (94 atoms): 589 s on 8 vCPUs (Intel Xeon Platinum 8488C).", "tighter r²SCAN relaxations of the phases in our DFT code (94 atoms): 272 s on 8 vCPUs (Intel Xeon 6975P-C).", "r²SCAN single points in our DFT code, with a search for lower electronic states (94 atoms): 424 s on 8 vCPUs (AMD EPYC 9755).", "the phases, bands and saddle relaxed again in PBEsol, in our DFT code, with steps from PET-MAD (94 atoms): 373 s on 8 vCPUs (AMD EPYC 9755).", "tighter PBEsol relaxations of the phases in our DFT code (94 atoms): 205 s on 8 vCPUs (AMD EPYC 9755).", "PBEsol single points in our DFT code, with a search for lower electronic states (94 atoms): 106 s on 8 vCPUs (AMD EPYC 9755).", "the phases, bands and saddle relaxed again in LDA, in our DFT code, with steps from PET-MAD (94 atoms): 631 s on 8 vCPUs (AMD EPYC 9755).", "tighter LDA relaxations of the phases in our DFT code (94 atoms): 71 s on 8 vCPUs (AMD EPYC 9755).", "LDA single points in our DFT code, with a search for lower electronic states (94 atoms): 45 s on 8 vCPUs (AMD EPYC 9755).", "HSE06 single points in our DFT code, with a search for lower electronic states (94 atoms): 57 s on one H100."]}